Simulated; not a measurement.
{"formula": "SrAg(SeO3)2", "space_group": "C2/c", "property": "magnetic ground state among collinear orders", "method": {"name": "r²SCAN", "program": "dft", "known_error": "On insulators without a U in our tests, it told rightly whether a magnet has a net moment or is an antiferromagnet in 124 of 135, missed measured ordered moments by 0.4 μB on average, and gave an order to 9 of 22 that really have none. Its competing phases and elements may have used one too. Put on one zero, their energies agreed within 0.13 meV per atom in nine of ten, but about one magnetic run in fifty ended in another state."}, "notes": ["The moments are spins alone, and a site's is that within a sphere whose radius is about 0.4 of its atom's shortest bond.", "A label such as O1 counts that element's sites, in the structure's order."], "caution": "Some of these results are doubtful; see the notes after them.", "values": {"magnetic_order": "antiferromagnetic", "kind_of_order_is_decided_in_this_method": true, "net_moment_μB_per_formula_unit": 0.0, "site_moments_μB": {"Ag": [0.44, -0.44], "O1": [0.1, -0.1], "O2": [0.11, -0.11]}, "list_of_orders": [{"order": "spins opposed in half of the Ag–Ag pairs at 4.80 Å and half at 7.72 Å", "energy_meV_per_magnetic_atom": -12.6}, {"order": "the ground state's order (spins opposed in half of the Ag–Ag pairs at 4.80 Å and all at 7.72 Å)", "energy_meV_per_magnetic_atom": -12.6}, {"order": "spins opposed in half of the Ag–Ag pairs at 4.80 Å and none at 7.72 Å", "energy_meV_per_magnetic_atom": -12.6}, {"order": "spins opposed in all of the Ag–Ag pairs at 4.80 Å and all at 7.72 Å", "energy_meV_per_magnetic_atom": -0.4}, {"order": "parallel spins", "energy_meV_per_magnetic_atom": 0}]}, "structure": {"cell": {"a": 7.961, "b": 5.351, "c": 15.417, "beta": 90.88}, "sites": [["Ag", "4a", 0, 0, 0], ["Sr", "4e", 0, 0.0598, 0.25], ["Se", "8f", 0.1372, 0.4977, 0.1019], ["O", "8f", 0.0367, 0.2206, 0.614], ["O", "8f", 0.0336, 0.299, 0.4087], ["O", "8f", 0.1964, 0.4362, 0.204]], "relaxed_in": "r²SCAN", "starting_structure": "a calculated one from the Open Quantum Materials Database"}, "ground_state": {"method": "r²SCAN", "program": "dft", "energy_above_hull_meV_per_atom": 58}, "notes_on_the_results": {"notes": ["By their coarse meshes of k-points, the list's energies can be several meV off.", "Spins are opposed in half of the Ag–Ag pairs at 4.80 Å and in all at 5.35 Å.", "This is the lowest state found from 11 collinear starts. The list's distances and energies, per Ag, are from rougher runs with fewer k-points, on the structure relaxed from parallel spins. With the two compared states relaxed and with the full k-points, this state lies 14.0 meV per Ag below parallel spins. The list leaves out further states, from −0.4 up.", "Without a U, the gap in r²SCAN of a compound with moments on an open d shell can be several times too narrow."]}}